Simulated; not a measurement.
{"formula": "C11H17NO", "space_group": "C2", "property": "Bader charges", "method": {"name": "r²SCAN+rVV10, with Bader's analysis of the density", "program": "our DFT code", "known_error": "In our tests on over 100 crystals, our DFT code's and VASP's mean charges of an element differed by 0.01 e in the median, and by about 0.3 e at most, in perchlorates, where our DFT code's match a calculation with all the electrons."}, "notes": ["Sites are numbered by element in the order of the structure's list, and are given only where an element's atoms differ by 0.05 e or more.", "A Bader charge is not an oxidation state: in a salt it's usually smaller, and in an alloy it also counts how the atoms share the space.", "Our own script averages the atoms' charges, and gives any maximum of the density on a bond between two like atoms of a non-metal or metalloid to those atoms.", "The remaining notes are on the crystal's structure and ground state.", "In a crystal of molecules, the gap in r²SCAN+rVV10 was typically 35 to 45% narrower than by G₀W₀ in our tests."], "structure": {"cell": {"a": 16.202, "b": 5.903, "c": 11.077, "beta": 111.15}, "sites": [["C", "4c", 0.0725, 0, 0.3614], ["C", "4c", 0.0869, 0.6193, 0.4375], ["C", "4c", 0.0936, 0.619, 0.1761], ["C", "4c", 0.117, 0.3113, 0.8587], ["C", "4c", 0.1223, 0.1255, 0.9386], ["C", "4c", 0.1572, 0.3042, 0.7671], ["C", "4c", 0.1625, 0.7409, 0.2893], ["C", "4c", 0.1676, 0.9327, 0.9254], ["C", "4c", 0.2027, 0.111, 0.7532], ["C", "4c", 0.2067, 0.9249, 0.8324], ["C", "4c", 0.2504, 0.6082, 0.343], ["H", "4c", 0.0088, 0.9644, 0.2837], ["H", "4c", 0.0216, 0.5772, 0.3652], ["H", "4c", 0.0328, 0.7185, 0.137], ["H", "4c", 0.0584, 0.0524, 0.4467], ["H", "4c", 0.0773, 0.6753, 0.5255], ["H", "4c", 0.0775, 0.4535, 0.2055], ["H", "4c", 0.0821, 0.4628, 0.8681], ["H", "4c", 0.0918, 0.132, 1.0112], ["H", "4c", 0.1056, 0.1392, 0.3326], ["H", "4c", 0.1187, 0.5911, 0.0983], ["H", "4c", 0.1281, 0.4686, 0.4583], ["H", "4c", 0.1538, 0.4509, 0.7063], ["H", "4c", 0.1742, 0.7882, 0.9886], ["H", "4c", 0.179, 0.9031, 0.2554], ["H", "4c", 0.2082, 0.1999, 0.5701], ["H", "4c", 0.2165, 0.8521, 0.537], ["H", "4c", 0.2419, 0.7747, 0.8219], ["O", "4c", 0.2358, 0.3849, 0.3769], ["N", "4c", 0.1308, 0.8022, 0.395]], "relaxed_in": "r²SCAN+rVV10", "starting_structure": "a measured one from the Crystallography Open Database"}, "values": {"mean_charges_e": {"C": 0.11, "H": 0.06, "O": -1.2, "N": -1.09}, "charges_of_unlike_sites_e": {"C1": 0.3, "C2": 0.31, "C3": -0.03, "C4": -0.04, "C5": -0.05, "C6": -0.06, "C7": 0.35, "C8": -0.05, "C9": -0.04, "C10": -0.05, "C11": 0.57, "H1": 0.02, "H2": 0.0, "H3": 0.0, "H4": 0.01, "H5": 0.01, "H6": 0.02, "H7": 0.04, "H8": 0.03, "H9": 0.05, "H10": 0.01, "H11": 0.06, "H12": 0.04, "H13": 0.05, "H14": 0.02, "H15": 0.02, "H16": 0.61, "H17": 0.07}, "mean_basin_volumes_Å3": {"C": 9.9, "H": 6.4, "O": 15.7, "N": 9.6}}, "ground_state": {"method": "r²SCAN+rVV10", "program": "our DFT code", "energy_above_hull_meV_per_atom": 135, "magnetic_order": "none"}, "notes_on_the_results": {"notes": ["The remaining notes are on the crystal's structure and ground state.", "Its volume ends 7% smaller than in the measured structure from which it began. The calculation leaves out thermal and zero-point expansion."]}, "run_times": {"this_property": ["Our DFT code, r²SCAN+rVV10 single point with Bader charges (60 atoms, 100 k-points): 34 s on 16 vCPUs (AMD EPYC)."]}}